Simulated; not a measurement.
{"formula": "Sr3Ga2O6", "space_group": "I4/mmm", "property": "infrared spectrum", "method": {"name": "r²SCAN, from the harmonic vibrations at Γ and the Born charges", "program": "dft", "known_error": "In our tests of r²SCAN on 200 measured infrared and Raman lines of 41 crystals, half of the frequencies were within 1.6% and nine in ten within 7%, soft ones worst, but no intensity was compared with a measurement."}, "notes": ["By symmetry, the optical modes are 4A1g + B1g + 5Eg, seen in Raman spectra alone; 4A2u + 5Eu, seen in infrared spectra alone; and B2u, seen in neither.", "The lines are at their harmonic, transverse frequencies. Stability away from Γ wasn't calculated. Only some are described one by one, mostly the strongest. Intensities are areas, averaged over directions and for a mole of the formula as it's written. A relative one has the largest as 100, and is null where symmetry forbids the line. Brackets give the direction of the field that is absorbed. Only the main shares of the kinetic energy are given. A line with no motion named may still stretch bonds.", "The remaining notes are on the crystal's structure and ground state.", "The gap in r²SCAN is typically 20 to 30% too narrow, by our tests."], "structure": {"cell": {"a": 3.851, "c": 20.17}, "sites": [["Sr", "2a", 0, 0, 0], ["Sr", "4e", 0, 0, 0.1817], ["Ga", "4e", 0, 0, 0.3961], ["O", "4e", 0, 0, 0.3037], ["O", "8g", 0, 0.5, 0.0845]], "relaxed_in": "r²SCAN", "starting_structure": "a calculated one from the Open Quantum Materials Database"}, "values": {"infrared_active_lines": 9, "strongest_line_cm-1": 301, "its_intensity_km_per_mol": 2306, "total_intensity_km_per_mol": 7100, "highest_polar_longitudinal_frequency_cm-1": 696, "lines": [{"frequency_cm-1": 86, "symmetry": "Eg", "relative_intensity": null, "raman_active": true, "kinetic_energy": "Sr 59%, Ga 31%"}, {"frequency_cm-1": 116, "symmetry": "Eu (⊥ c)", "relative_intensity": 6, "raman_active": false, "kinetic_energy": "Sr 95%"}, {"frequency_cm-1": 172, "symmetry": "Eu (⊥ c)", "relative_intensity": 26, "raman_active": false, "kinetic_energy": "Sr 46%, Ga 28%, O 25%"}, {"frequency_cm-1": 176, "symmetry": "A2u (∥ c)", "relative_intensity": 16, "raman_active": false, "kinetic_energy": "Sr 58%, Ga 22%, O 20%"}, {"frequency_cm-1": 228, "symmetry": "Eu (⊥ c)", "relative_intensity": 47, "raman_active": false, "kinetic_energy": "O 72%, Ga 26%"}, {"frequency_cm-1": 301, "symmetry": "Eu (⊥ c)", "relative_intensity": 100, "raman_active": false, "kinetic_energy": "O 83%"}, {"frequency_cm-1": 371, "symmetry": "A2u (∥ c)", "relative_intensity": 40, "raman_active": false, "kinetic_energy": "O 64%, Ga 33%"}, {"frequency_cm-1": 550, "symmetry": "Eu (⊥ c)", "relative_intensity": 45, "raman_active": false, "kinetic_energy": "O 96%", "motion": "stretches Ga–O"}, {"frequency_cm-1": 638, "symmetry": "A2u (∥ c)", "relative_intensity": 23, "raman_active": false, "kinetic_energy": "O 92%", "motion": "stretches Ga–O"}, {"frequency_cm-1": 652, "symmetry": "A1g", "relative_intensity": null, "raman_active": true, "kinetic_energy": "O 88%", "motion": "stretches Ga–O"}], "all_absorbing_lines_cm-1": [116, 172, 176, 212, 228, 301, 371, 550, 638], "their_relative_intensities": [6, 26, 16, 5, 47, 100, 40, 45, 23]}, "ground_state": {"method": "r²SCAN", "program": "dft", "energy_above_hull_meV_per_atom": 16, "magnetic_order": "none"}, "notes_on_the_results": {"notes": ["The Born charges, as means over directions and each element's atoms, are 2.44 for Sr, 3.02 for Ga and −2.22 for O."]}, "run_times": {"this_property": ["r²SCAN DFPT Γ-point phonons, permittivity and Born charges with their ground state (11 atoms, 100 k-points, 240-point k-mesh for the field's response in a reduced basis): 3.2 min on 16 vCPUs (AMD EPYC)."]}}